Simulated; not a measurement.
{"formula": "NaAgF5", "space_group": "C2/c", "property": "electric field gradients and quadrupole couplings", "method": {"name": "r²SCAN", "program": "dft", "known_error": "In our tests on 74 crystals, 83 quadrupole couplings of various elements lay typically 10% from the measured ones, and within 25% four times in five, though small ones can be far off."}, "notes": ["The gradients are for atoms at rest. Vzz is the tensor's principal value of largest size. A coupling is the size of eQVzz/h, for the isotope's tabulated quadrupole moment Q (Stone, IAEA, INDC(NDS)-0833, 2021). A site's number counts its element's sites in the structure's order.", "The remaining notes are on the crystal's structure and ground state.", "The crystal's structure is within 0.1 Å of space group Immm."], "caution": "Some of these results are doubtful; see the notes after them.", "values": {"sites": {"Na": {"Vzz_1e21_V_per_m2": 0.95, "asymmetry": 0.18, "Vzz_axis": "along b", "isotope": "23Na", "quadrupole_coupling_size_MHz": 2.39, "highest_NQR_line_MHz": 1.2}, "Ag": {"Vzz_1e21_V_per_m2": -8.68, "asymmetry": 0.09}, "F1": {"Vzz_1e21_V_per_m2": 28.8, "asymmetry": 0.07}, "F2": {"Vzz_1e21_V_per_m2": 25.0, "asymmetry": 0.15}, "F3": {"Vzz_1e21_V_per_m2": 27.0, "asymmetry": 0.0}}}, "structure": {"cell": {"a": 9.209, "b": 6.368, "c": 8.219, "beta": 116.47}, "sites": [["Na", "4e", 0, 0.4993, 0.25], ["Ag", "4a", 0, 0, 0], ["F", "4e", 0, 0.0015, 0.25], ["F", "8f", 0.0038, 0.3012, 0.001], ["F", "8f", 0.2303, 0.0056, 0.615]], "relaxed_in": "r²SCAN", "starting_structure": "a calculated one from the Alexandria database"}, "ground_state": {"method": "r²SCAN", "program": "dft", "energy_above_hull_meV_per_atom": 19, "magnetic_order": "none"}, "notes_on_the_results": {"notes": ["At Ag, F1, F2 and F3, a coarser mesh of k-points may change the gradient by up to a quarter, or by 0.04 × 10²¹ V/m² where it is small.", "The remaining notes are on the crystal's structure and ground state.", "The crystal's relaxation moved far from the starting structure.", "The ground state's bands, in r²SCAN, touch or overlap only slightly, and that functional can close a real gap."]}, "run_times": {"this_property": ["r²SCAN single point with electric field gradients, 2 runs (14 atoms): 12 s (384 k-points) and 24 s (896 k-points) on 16 vCPUs (Intel Xeon)."]}}